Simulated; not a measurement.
{"formula": "YNiSb", "space_group": "F-43m", "property": "quasiparticle band gap", "method": {"name": "G₀W₀ from r²SCAN with the DFT code's correction for the incomplete basis, without phonons or spin–orbit coupling, but for the values that name the coupling", "program": "The DFT code, with the basis correction from", "known_error": "In our tests on 9 compounds of Fe, Co or Ni, G₀W₀ from r²SCAN with the basis correction and the self-energy's diagonal alone missed 9 measured band gaps by 0.3 eV on average (by 35% in the median) and by 0.4 at worst, and was too wide in 8 and too narrow in 1. Spin–orbit coupling was included in 7 of those tests."}, "notes": ["If the gap lies between d levels of Ni, it is among the least sure in GW, and can change by over 0.5 eV with the functional that GW starts from.", "For the gap with spin–orbit coupling, each band edge is moved as the coupling moves it in r²SCAN.", "Coordinates of k are in the reciprocal axes of the conventional cell."], "structure": {"cell": {"a": 6.33}, "sites": [["Y", "4a", 0, 0, 0], ["Ni", "4c", 0.25, 0.25, 0.25], ["Sb", "4b", 0.5, 0.5, 0.5]], "relaxed_in": "r²SCAN", "starting_structure": "a measured one from the Crystallography Open Database"}, "values": {"band_gap_eV": 0.57, "gap_type": "indirect", "valence_top_at": "Γ", "conduction_bottom_at": "X", "least_direct_gap_eV": 1.42, "least_direct_gap_at": "near k = (0.13, 0.04, 0.01)", "numerical_error_eV": 0.25, "quasiparticle_weight_at_valence_top": 0.77, "quasiparticle_weight_at_conduction_bottom": 0.71, "gap_between_the_same_states_in_r²SCAN_eV": 0.4, "gap_between_the_same_states_with_bare_exchange_eV": null, "band_gap_with_spin_orbit_eV": 0.53, "least_direct_gap_with_spin_orbit_eV": 1.28}, "ground_state": {"method": "r²SCAN", "program": "dft", "energy_above_hull_meV_per_atom": 0, "band_gap_eV": 0.4, "band_gap_with_spin_orbit_eV": 0.36, "magnetic_order": "none"}, "notes_on_the_results": {"notes": ["On 343 k-points, with the screening and the empty bands cut off at 100 eV, G₀W₀'s gap is an unconverged 0.95 eV between the final edge states. Extrapolating the mesh, from 128 and 343 points, changes that by 0.00 eV. The DFT code's own correction for the incomplete basis, taken from two further runs on that finer mesh, one without it and one with it and with the program's own choice of bands and screening cutoff, changes it by −0.38 eV. An edge lies between the mesh's points, where the correction is interpolated. The numerical error is about ±0.25 eV, mostly from the basis. The basis's share of that error isn't measured for this crystal, but is taken as 40% of the correction, and at least 0.25 eV.", "An edge lies at a k-point that only the coarser mesh has, so the gap with bare exchange isn't given.", "The compact d levels of Ni converge very slowly with the basis in GW, so where they form a band edge, the gap rests on the DFT code's correction for that basis, and may be off by a few tenths of an eV.", "As is usual, this G₀W₀ takes only the self-energy's diagonal, and linearises the quasiparticle equation. The weights Z are from the runs without the basis correction.", "The DFT code gives the quasiparticle levels and their correction for the basis, and our own scripts extrapolate them in k-points and interpolate them onto a denser mesh of k-points."]}, "run_times": {"this_property": ["G₀W₀@r²SCAN quasiparticle energies with their ground state, 2 runs (3 atoms, 166 bands, 100 eV screening cutoff): 11 s (128 k-points) and 27 s (7×7×7 k-mesh) on 4 vCPUs (AMD EPYC).", "r²SCAN single point with band energies, 2 runs (3 atoms, 7×7×7 k-mesh): 5 s (bands at 24 k-points) and 5 s (bands at 1 k-point) on 4 vCPUs (AMD EPYC).", "G₀W₀@r²SCAN quasiparticle energies without the basis correction, with their ground state (3 atoms, 7×7×7 k-mesh, 166 bands, 100 eV screening cutoff): 32 s on 4 vCPUs (Intel Xeon).", "G₀W₀@r²SCAN quasiparticle energies with the basis correction, with their ground state (3 atoms, 7×7×7 k-mesh, 121 bands, 100 eV screening cutoff): 34 s on 4 vCPUs (Intel Xeon).", "r²SCAN+SOC single point with band energies (3 atoms, 6×6×6 k-mesh, with a search for the band edges over many further k-points): 10 s on 4 vCPUs (AMD EPYC).", "Together these used 8.3 vCPU-minutes."]}}